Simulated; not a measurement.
{"formula": "Cs3In2Br9", "space_group": "P6_3/mmc", "property": "phonon spectrum", "method": {"name": "harmonic phonons by finite displacements in r²SCAN+rVV10", "program": "The DFT code for the forces and phonopy 4.13 for the interpolation, with our own scripts for the force constants and sums", "known_error": "In our tests of r²SCAN on insulators without moments, the highest optical frequency at Γ, without any longitudinal shift, was typically 1.3% from the measured one (91 crystals) and the entropy at 298 K 1.2% (62), with nine in ten within about 6 and 4%, but one soft polar mode was 30% too low."}, "notes": ["The force constants are from frozen waves at 4 distinct wavevectors, on a superlattice that is at least 15 Å across.", "The LO–TO splitting is from Born charges and ε∞ found by perturbation theory with r²SCAN.", "The optical frequencies at Γ are without the shift of the longitudinal modes.", "The sums over the modes are given whether or not the crystal survives to each temperature, and leave out anharmonicity and thermal expansion.", "An instability between the calculated wavevectors could be missed, as could a weak one to a uniform strain.", "The Debye temperature is that of a Debye spectrum with the same mean frequency, and can lie far from the usual one, which rests on the sound waves.", "The dispersion's lines are in the reciprocal axes of the conventional cell, and run from Γ up to the wave that doubles the primitive cell. A point with * is interpolated, which is least sure for the lowest branches, and can make a real mode imaginary. At ζ = 0 the longitudinal modes have their shift for that direction.", "The remaining notes are on the crystal's structure and ground state.", "The gap of a halide in r²SCAN+rVV10 is typically 25 to 35% too narrow, by our tests."], "structure": {"cell": {"a": 7.658, "c": 19.155}, "sites": [["Cs", "2b", 0, 0, 0.25], ["Cs", "4f", "1/3", "2/3", 0.0768], ["In", "4f", "1/3", "2/3", 0.6528], ["Br", "6h", 0.5073, 0.0146, 0.25], ["Br", "12k", 0.1645, 0.329, 0.5853]], "relaxed_in": "r²SCAN+rVV10", "starting_structure": "a calculated one from the Materials Cloud three-dimensional crystals database, as copied in the data set Massive Atomic Diversity"}, "values": {"has_imaginary_modes": false, "highest_frequency_cm-1": 224, "optical_frequencies_at_gamma_cm-1": [19, 19, 19, 19, 28, 28, 34, 35, 41, 41, 42, 43, 45, 45, 45, 46, 46, 46, 46, 47, 49, 49, 49, 49, 49, 50, 51, 51, 53, 54, 54, 56, 56, 59, 59, 59, 59, 69, 70, 76, 78, 78, 80, 83, 83, 84, 84, 87, 87, 94, 102, 102, 102, 103, 103, 105, 105, 107, 107, 111, 111, 112, 112, 112, 112, 137, 153, 159, 159, 197, 197, 197, 201, 201, 202, 202, 207, 207, 211, 213, 215], "highest_longitudinal_frequency_at_gamma_cm-1": 223, "frequencies_at_zone_boundary_cm-1": {"A": [10, 10, 10, 10, 21, 21, 25, 25, 25, 25, 37, 37, 43, 43, 43, 43, 44, 44, 47, 47, 47, 47, 47, 47, 51, 51, 51, 51, 51, 51, 55, 55, 55, 55, 55, 55, 59, 59, 59, 59, 70, 70, 78, 78, 79, 79, 79, 79, 86, 86, 86, 86, 102, 102, 103, 103, 103, 103, 106, 106, 106, 106, 111, 111, 112, 112, 112, 112, 152, 152, 159, 159, 198, 198, 198, 198, 206, 206, 206, 206, 210, 210, 214, 214], "M": [22, 26, 29, 30, 31, 37, 38, 38, 38, 39, 39, 40, 43, 44, 44, 46, 46, 47, 48, 49, 49, 49, 51, 51, 53, 53, 53, 54, 54, 57, 57, 57, 58, 58, 60, 60, 61, 63, 65, 66, 72, 73, 75, 76, 76, 78, 79, 79, 79, 82, 86, 88, 91, 92, 101, 102, 103, 104, 105, 105, 106, 107, 108, 111, 111, 112, 126, 128, 134, 136, 154, 154, 192, 195, 197, 201, 202, 203, 204, 206, 207, 213, 213, 224], "L": [25, 25, 27, 27, 35, 35, 37, 37, 38, 38, 42, 42, 44, 44, 44, 44, 48, 48, 49, 49, 49, 49, 50, 50, 53, 53, 54, 54, 56, 56, 57, 57, 57, 57, 58, 58, 65, 65, 65, 65, 73, 73, 74, 74, 76, 76, 81, 81, 81, 81, 85, 85, 92, 92, 101, 101, 104, 104, 105, 105, 106, 106, 110, 110, 111, 111, 127, 127, 135, 135, 154, 154, 194, 194, 198, 198, 205, 205, 205, 205, 206, 206, 220, 220]}, "dispersion_cm-1": {"(ζ, 0, 0)": {"ζ = 0": [0, 0, 0, 19, 19, 19, 19, 28, 28, 34, 35, 41, 42, 42, 43, 45, 45, 45, 45, 46, 46, 46, 47, 49, 49, 49, 49, 49, 50, 51, 51, 53, 54, 56, 56, 58, 59, 59, 59, 64, 69, 70, 76, 78, 78, 80, 83, 83, 84, 85, 87, 87, 94, 102, 102, 102, 103, 105, 105, 107, 107, 108, 111, 111, 112, 112, 112, 116, 137, 153, 159, 159, 197, 197, 197, 201, 201, 202, 202, 207, 211, 213, 215, 223], "ζ = 1/4*": [14, 17, 24, 25, 28, 31, 33, 33, 35, 37, 38, 41, 42, 44, 44, 45, 45, 45, 46, 47, 47, 47, 47, 48, 50, 51, 51, 51, 52, 53, 54, 55, 56, 57, 57, 59, 59, 61, 61, 65, 72, 73, 74, 76, 78, 78, 81, 82, 82, 85, 86, 88, 92, 98, 101, 103, 104, 105, 106, 106, 107, 108, 108, 109, 111, 112, 119, 121, 136, 144, 156, 156, 194, 197, 198, 201, 201, 202, 207, 208, 209, 210, 212, 223], "ζ = 1/2": [22, 26, 29, 30, 31, 37, 38, 38, 38, 39, 39, 40, 43, 44, 44, 46, 46, 47, 48, 49, 49, 49, 51, 51, 53, 53, 53, 54, 54, 57, 57, 57, 58, 58, 60, 60, 61, 63, 65, 66, 72, 73, 75, 76, 76, 78, 79, 79, 79, 82, 86, 88, 91, 92, 101, 102, 103, 104, 105, 105, 106, 107, 108, 111, 111, 112, 126, 128, 134, 136, 154, 154, 192, 195, 197, 201, 202, 203, 204, 206, 207, 213, 213, 224]}, "(ζ, ζ, 0)": {"ζ = 0": [0, 0, 0, 19, 19, 19, 19, 28, 28, 34, 35, 41, 42, 42, 43, 45, 45, 45, 45, 46, 46, 46, 47, 49, 49, 49, 49, 49, 50, 51, 51, 53, 54, 56, 56, 58, 59, 59, 59, 64, 69, 70, 76, 78, 78, 80, 83, 83, 84, 85, 87, 87, 94, 102, 102, 102, 103, 105, 105, 107, 107, 108, 111, 111, 112, 112, 112, 116, 137, 153, 159, 159, 197, 197, 197, 201, 201, 202, 202, 207, 211, 213, 215, 223], "ζ = 1/3*": [27, 27, 32, 36, 38, 38, 38, 39, 39, 42, 42, 42, 42, 42, 43, 47, 48, 48, 49, 49, 49, 52, 52, 52, 52, 54, 54, 55, 55, 56, 56, 57, 57, 59, 59, 60, 60, 63, 63, 65, 73, 73, 76, 76, 76, 76, 77, 79, 82, 83, 86, 86, 90, 90, 102, 102, 104, 104, 104, 105, 106, 107, 109, 109, 112, 115, 126, 126, 135, 135, 153, 153, 193, 193, 200, 200, 203, 204, 204, 209, 209, 209, 213, 221], "ζ = 1/2": [22, 26, 29, 30, 31, 37, 38, 38, 38, 39, 39, 40, 43, 44, 44, 46, 46, 47, 48, 49, 49, 49, 51, 51, 53, 53, 53, 54, 54, 57, 57, 57, 58, 58, 60, 60, 61, 63, 65, 66, 72, 73, 75, 76, 76, 78, 79, 79, 79, 82, 86, 88, 91, 92, 101, 102, 103, 104, 105, 105, 106, 107, 108, 111, 111, 112, 126, 128, 134, 136, 154, 154, 192, 195, 197, 201, 202, 203, 204, 206, 207, 213, 213, 224]}, "(0, 0, ζ)": {"ζ = 0": [0, 0, 0, 19, 19, 19, 19, 28, 28, 34, 35, 41, 41, 42, 43, 45, 45, 45, 45, 46, 46, 46, 47, 49, 49, 49, 49, 50, 51, 51, 53, 54, 54, 56, 56, 57, 59, 59, 59, 59, 69, 70, 76, 78, 78, 80, 83, 83, 84, 84, 87, 87, 102, 102, 102, 103, 103, 103, 105, 105, 107, 107, 111, 111, 112, 112, 112, 112, 152, 153, 159, 159, 197, 197, 201, 201, 202, 202, 207, 207, 210, 211, 213, 215], "ζ = 1/4*": [5, 5, 11, 14, 14, 22, 22, 27, 27, 30, 35, 40, 42, 42, 44, 44, 44, 44, 46, 46, 46, 47, 48, 48, 48, 51, 51, 51, 51, 52, 53, 54, 54, 56, 56, 56, 59, 59, 59, 59, 69, 70, 77, 78, 78, 80, 81, 81, 85, 85, 87, 87, 102, 102, 102, 102, 103, 103, 106, 106, 106, 106, 111, 111, 112, 112, 112, 112, 152, 152, 159, 159, 197, 197, 200, 200, 204, 204, 207, 207, 210, 211, 214, 215], "ζ = 1/2": [10, 10, 10, 10, 21, 21, 25, 25, 25, 25, 37, 37, 43, 43, 43, 43, 44, 44, 47, 47, 47, 47, 47, 47, 51, 51, 51, 51, 51, 51, 55, 55, 55, 55, 55, 55, 59, 59, 59, 59, 70, 70, 78, 78, 79, 79, 79, 79, 86, 86, 86, 86, 102, 102, 103, 103, 103, 103, 106, 106, 106, 106, 111, 111, 112, 112, 112, 112, 152, 152, 159, 159, 198, 198, 198, 198, 206, 206, 206, 206, 210, 210, 214, 214]}}, "density_of_states": {"bin_width_cm-1": 20, "percent_of_modes": [1, 11, 31, 13, 8, 15, 4, 3, 0, 4, 9, 1]}, "mean_frequency_cm-1": 90, "mean_frequency_by_element_cm-1": {"Cs": 48, "In": 125, "Br": 96}, "debye_temperature_of_the_mean_frequency_K": 173, "widest_gap_cm-1": 33, "branch_groups": [{"branches": 68, "range_cm-1": [0, 128], "kinetic_energy_percent": {"Br": 64, "Cs": 26}}, {"branches": 4, "range_cm-1": [134, 159], "kinetic_energy_percent": {"Br": 82, "In": 17}}, {"branches": 12, "range_cm-1": [192, 224], "kinetic_energy_percent": {"Br": 60, "In": 40}}], "zero_point_energy_meV_per_atom": 16.7, "vibrational_free_energy_meV_per_atom": {"50 K": 14, "100 K": 4, "200 K": -31, "298 K": -78, "600 K": -266, "1000 K": -575}, "vibrational_entropy_J_per_K_mol_atoms": {"50 K": 12.3, "100 K": 25.2, "200 K": 40.9, "298 K": 50.6, "600 K": 67.8, "1000 K": 80.5}, "isochoric_heat_capacity_J_per_K_mol_atoms": {"50 K": 15.5, "100 K": 21.2, "200 K": 23.8, "298 K": 24.4, "600 K": 24.8, "1000 K": 24.9}, "isochoric_specific_heat_at_298_K_J_per_g_K": 0.254, "mean_on_site_force_constant_N_per_m": {"Cs": 19, "In": 141, "Br": 56}, "rms_displacement_along_one_axis_at_298_K_Å": {"Cs": 0.18, "In": 0.142, "Br": 0.165}, "rms_displacement_along_one_axis_at_0_K_Å": {"Cs": 0.054, "In": 0.044, "Br": 0.055}, "rms_displacement_by_axis_at_298_K_Å": {"Cs": {"c": 0.189, "perpendicular to c": 0.176}, "In": {"c": 0.141, "perpendicular to c": 0.143}, "Br": {"c": 0.172, "perpendicular to c": 0.162}}}, "ground_state": {"method": "r²SCAN+rVV10", "program": "dft", "energy_above_hull_meV_per_atom": 0, "magnetic_order": "none"}, "notes_on_the_results": {"notes": ["The zone's boundary is listed only where a wave doubles the cell. The softest mode there has 54% of its kinetic energy on Br, 30% on Cs and 16% on In, and moves the atoms mostly perpendicular to c."]}, "run_times": {"this_property": ["r²SCAN+rVV10 single point (28 atoms, 24 k-points): 28 s on 4 vCPUs (AMD EPYC).", "r²SCAN+rVV10 single point, 44 runs: from 16 s (28 atoms, 24 k-points) to 50 s (56 atoms, 12 k-points) on 16 vCPUs (AMD EPYC), summing to 22 min.", "r²SCAN DFPT permittivity and Born charges with their ground state (28 atoms, 32 k-points, further k-points of its own for the field's response): 46 s on 16 vCPUs (AMD EPYC).", "phonopy, phonon spectrum and thermal properties from given force constants (28 atoms): 5 s on 4 vCPUs (AMD EPYC).", "phonopy, phonon density of states from given force constants (28 atoms): 3 s on 4 vCPUs (AMD EPYC).", "phonopy, phonon dispersion from given force constants (28 atoms): 2 s on 4 vCPUs (AMD EPYC).", "Together these used 6.0 vCPU-hours."]}}